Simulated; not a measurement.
{"formula": "CuGaGeS4", "space_group": "I-4", "property": "electric field gradients and quadrupole couplings", "method": {"name": "r²SCAN", "program": "dft", "known_error": "In our tests on 74 crystals, 83 quadrupole couplings of various elements lay typically 10% from the measured ones, and within 25% four times in five, though small ones can be far off."}, "notes": ["The gradients are for atoms at rest. Vzz is the tensor's principal value of largest size. A coupling is the size of eQVzz/h, for the isotope's tabulated quadrupole moment Q (Stone, IAEA, INDC(NDS)-0833, 2021).", "The remaining notes are on the crystal's structure and ground state.", "r²SCAN puts Cu's and Ag's filled d levels too high, so such a compound's gap is typically 0.6 to 1.1 eV too narrow, and can close."], "caution": "Some of these results are doubtful; see the notes after them.", "structure": {"cell": {"a": 5.246, "c": 10.254}, "sites": [["Cu", "2a", 0, 0, 0], ["Ga", "2c", 0, 0.5, 0.25], ["Ge", "2b", 0, 0, 0.5], ["S", "8g", 0.2367, 0.2533, 0.6278]], "relaxed_in": "r²SCAN", "starting_structure": "a calculated one, made by putting other elements into a structure from the Materials Project or the Crystallography Open Database and relaxing it with the learned potential PET-OMat"}, "values": {"sites": {"Cu": {"Vzz_1e21_V_per_m2": 2.09, "asymmetry": 0.0, "Vzz_axis": "along c", "isotope": "63Cu", "quadrupole_coupling_size_MHz": 11.1, "highest_NQR_line_MHz": 5.55}, "Ga": {"Vzz_1e21_V_per_m2": -0.31, "asymmetry": 0.0, "isotope": "69Ga", "quadrupole_coupling_size_MHz": 1.28, "highest_NQR_line_MHz": 0.64}, "Ge": {"Vzz_1e21_V_per_m2": -0.27, "asymmetry": 0.0, "isotope": "73Ge", "quadrupole_coupling_size_MHz": 1.29, "highest_NQR_line_MHz": 0.215}, "S": {"Vzz_1e21_V_per_m2": -13.0, "asymmetry": 0.95, "isotope": "33S", "quadrupole_coupling_size_MHz": 21.8, "highest_NQR_line_MHz": 12.4}}}, "ground_state": {"method": "r²SCAN", "program": "dft", "energy_above_hull_meV_per_atom": 2, "magnetic_order": "none"}, "notes_on_the_results": {"notes": ["By Löwdin's projections, Cu's d orbitals hold 9.79 electrons, and dxy + dx²−y² − (dxz + dyz)/2 − dz² is +0.02, with z along the axis of Vzz. These counts move charge from anions to cations, so they compare only between sites with like neighbours, and to about 0.03 electron. A positive imbalance makes Vzz more positive, but uneven p orbitals, which aren't counted, often outweigh it.", "Where the asymmetry is near 1, Vzz's sign and axis say little."]}, "run_times": {"this_property": ["r²SCAN single point with electric field gradients (7 atoms, 245 k-points): 9 s on 4 vCPUs (AMD EPYC).", "r²SCAN single point (7 atoms, 245 k-points): 16 s on 4 vCPUs (AMD EPYC).", "Together these used 1.7 vCPU-minutes."]}}